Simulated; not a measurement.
{"formula": "ZrRhIn5", "space_group": "P4/mmm", "property": "plasma frequency and Fermi velocity", "method": {"name": "r²SCAN", "program": "The DFT code and BoltzTraP2 26.3.1", "known_error": "In our tests on 28 metals, its plasma frequencies missed the measured ones by 13% in the median and were mostly too high, most of all in the magnets Fe and FeSn, at 1.7 and 2.6 times the measured."}, "notes": ["BoltzTraP2 interpolated the bands from 847 irreducible k-points. The sums over the Fermi surface are at 300 K, without spin–orbit coupling. The plasma frequency is Drude's, unscreened. All electrons are taken to have one mean free path λ, which isn't calculated. Correlations that make electrons heavier are left out."], "values": {"plasma_frequency_eV": 4.89, "rms_fermi_velocity_1e5_m_per_s": 7.61, "resistivity_times_mean_free_path_1e-16_ohm_m2": 16.2, "lowest_plasma_frequency_eV": 3.55, "highest_plasma_frequency_eV": 5.43, "resistivity_times_mean_free_path_along_best_axis_1e-16_ohm_m2": 13.3, "resistivity_times_mean_free_path_along_worst_axis_1e-16_ohm_m2": 28.6}, "structure": {"cell": {"a": 4.557, "c": 7.295}, "sites": [["Zr", "1a", 0, 0, 0], ["Rh", "1b", 0, 0, 0.5], ["In", "1c", 0.5, 0.5, 0], ["In", "4i", 0, 0.5, 0.2952]], "relaxed_in": "r²SCAN", "starting_structure": "a calculated one from the Alexandria database"}, "ground_state": {"method": "r²SCAN", "program": "dft", "energy_above_hull_meV_per_atom": 5, "magnetic_order": "none"}, "notes_on_the_results": {"notes": ["The plasma frequency is 5.43 eV in the ab plane and 3.55 along c, with a root mean square of 4.89. On their own k-mesh, these sums have 0.34 states per eV and atom at the Fermi level.", "The resistivity times λ is 13.3 × 10⁻¹⁶ Ω m² in the ab plane and 28.6 along c, with a harmonic mean of 16.2."]}, "run_times": {"this_property": ["r²SCAN single point with band energies, 2 runs (7 atoms, 294 k-points): 13 s (bands at 60 k-points) and 22 s (bands at 144 k-points) on 4 vCPUs (AMD EPYC).", "r²SCAN single point with band energies, 5 runs (7 atoms, 294 k-points): from 9 s (bands at 320 k-points) to 18 s (bands at 847 k-points) on 16 vCPUs (AMD EPYC), summing to 68 s.", "BoltzTraP2, band interpolation and Boltzmann transport, 4 runs (7 atoms, 5 bands): from 6 s (320 irreducible k-points) to 12 s (847 irreducible k-points) on 4 vCPUs (AMD EPYC), summing to 35 s.", "Together these used 23 vCPU-minutes."]}}